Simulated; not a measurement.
{"formula": "SrFeF5", "space_group": "C2/c", "property": "magnetic ground state among collinear orders", "method": {"name": "r²SCAN+U (U = 2.5 eV on Fe)", "program": "dft", "known_error": "On oxides and halides with a U in our tests, it told rightly whether a magnet has a net moment or is an antiferromagnet in 158 of 184, missed measured ordered moments by 0.3 μB on average, and gave an order to 10 of 11 that really have none. Its competing phases and elements may have used any of our builds. Put on one zero, their energies agreed within 0.13 meV per atom in nine of ten, but about one magnetic run in fifty ended in another state."}, "notes": ["The moments are spins alone, and a site's is that within a sphere whose radius is about 0.4 of its atom's shortest bond.", "A label such as F2 counts that element's sites, in the structure's order.", "In our tests on five chlorides and bromides, the gap in r²SCAN with a U was up to 1.5 eV too narrow. We have tested no fluoride, whose gap may be several eV too narrow."], "caution": "Some of these results are doubtful; see the notes after them.", "structure": {"cell": {"a": 9.372, "b": 6.726, "c": 7.866, "beta": 114.91}, "sites": [["Sr", "4e", 0, 0.4533, 0.25], ["Fe", "4a", 0, 0, 0], ["F", "4e", 0, 0.064, 0.25], ["F", "8f", 0.0113, 0.2866, 0.9729], ["F", "8f", 0.2209, 0.0184, 0.613]], "relaxed_in": "r²SCAN+U (U = 2.5 eV on Fe)", "starting_structure": "a calculated one from the Alexandria database"}, "values": {"magnetic_order": "antiferromagnetic", "kind_of_order_is_decided_in_this_method": true, "net_moment_μB_per_formula_unit": 0.0, "site_moments_μB": {"Fe": [4.04, -4.04], "F2": [0.08, -0.08], "F3": [0.11, -0.11]}, "list_of_orders": [{"order": "the ground state's order (spins opposed in all of the Fe–Fe pairs at 3.94 Å, half at 5.77 Å and none at 6.73 Å)", "energy_meV_per_magnetic_atom": -37}, {"order": "spins opposed in all of the Fe–Fe pairs at 3.94 Å, half at 5.77 Å and all at 6.73 Å", "energy_meV_per_magnetic_atom": -37}, {"order": "spins opposed in half of the Fe–Fe pairs at 3.94 Å, half at 5.77 Å and all at 6.73 Å", "energy_meV_per_magnetic_atom": -19.0}, {"order": "spins opposed in half of the Fe–Fe pairs at 3.94 Å, 3/4 at 5.77 Å and none at 6.73 Å", "energy_meV_per_magnetic_atom": -18.7}, {"order": "parallel spins", "energy_meV_per_magnetic_atom": 0}]}, "ground_state": {"method": "r²SCAN+U", "program": "dft", "energy_above_hull_meV_per_atom": 32}, "notes_on_the_results": {"notes": ["By their coarse meshes of k-points, the list's energies can be several meV off.", "The crystal lies 32 meV per atom above another structure of this formula, a measured one (COD 1525539) in space group P2_1/c.", "Spins are opposed in all of the Fe–Fe pairs at 3.93 Å. The spins form alternating (001) layers, 3.6 Å apart. The pairs that F bridges at over 140° are Fe–F–Fe at 3.93 Å (155°), all opposed.", "This is the lowest state found from ten collinear starts. The list's distances and energies, per Fe, are from rougher runs with fewer k-points, on the structure relaxed from parallel spins. With the two compared states relaxed and with the full k-points, this state lies 38 meV per Fe below parallel spins. The list leaves out further states, from −18.7 up."]}}